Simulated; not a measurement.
{"formula": "Na5FeCl8", "space_group": "Cmmm", "property": "effective masses", "method": {"name": "r²SCAN+U+rVV10 without spin–orbit coupling or phonons, as the bare bands' conductivity masses, averaged over each edge's carriers at 300 K", "program": "The DFT code and BoltzTraP2 26.3.1"}, "notes": ["A carrier's mass is the harmonic mean over directions.", "The distance to the next band is the least at one k-point, among the states within 0.1 eV of the edge.", "The masses are averaged over magnetic domains.", "The moments are held in their order, which a real crystal may have lost at 300 K. Another order, even of nearly the same energy, can halve or double a heavy mass.", "Values are capped at 50 mₑ. A heavier mass is only rough, and the interpolation's noise can make it far too light.", "These masses can depend strongly on the U, and with the same U two codes differed by a quarter in one of our tests. Real carriers in such a crystal may hop as small polarons, which are left out.", "The remaining notes are on the crystal's structure and ground state.", "In our tests on five chlorides and bromides, the gap in r²SCAN with a U was up to 1.5 eV too narrow.", "r²SCAN+U+rVV10 can choose the wrong magnetic order, or give one to a crystal that really has none."], "caution": "Some of these results are doubtful; see the notes after them.", "structure": {"cell": {"a": 7.765, "b": 10.97, "c": 7.827}, "sites": [["Na", "2a", 0, 0, 0], ["Na", "8m", 0.25, 0.25, 0.2424], ["Fe", "2d", 0, 0, 0.5], ["Cl", "4i", 0, 0.2488, 0], ["Cl", "4j", 0, 0.2223, 0.5], ["Cl", "8o", 0.2197, 0, 0.2845]], "relaxed_in": "r²SCAN+U+rVV10 (U = 2.5 eV on Fe)", "starting_structure": "a calculated one, made by putting other elements into a structure from the Materials Project or the Crystallography Open Database and relaxing it with the learned potential PET-OMat"}, "values": {"electron_mass_mₑ": "over 50", "electron_masses_by_direction_mₑ": {"along b": 41, "along a": "over 50", "along c": "over 50"}, "electron_density_of_states_mass_mₑ": 22, "effective_density_of_conduction_states_at_300_K_per_cm3": 2.7e+21, "distance_to_the_next_conduction_band_of_its_spin_eV": 0.0, "hole_mass_mₑ": 10, "hole_masses_by_direction_mₑ": {"along a": 5.4, "along c": 15, "along b": 26}, "hole_density_of_states_mass_mₑ": 6.5, "effective_density_of_valence_states_at_300_K_per_cm3": 4.2e+20, "distance_to_the_next_valence_band_of_its_spin_eV": 0.09}, "ground_state": {"method": "r²SCAN+U+rVV10", "program": "dft", "energy_above_hull_meV_per_atom": 9, "magnetic_order": "antiferromagnetic"}, "notes_on_the_results": {"notes": ["Electrons: 41.2 mₑ along b, 81 along a and 1400 along c, with a harmonic mean of 80. Their density-of-states mass, with all bands and valleys, is 22.4 mₑ. At the edge's own wavevector, the next band of its spin lies 0.05 eV higher. Among the states within 0.1 eV of the edge, that vertical distance falls to zero.", "The magnetic cell is twice as large as the crystal's primitive cell. That folds the bands, so the next band can be the same one, brought from another wavevector."], "on_the_method": {"known_error": "We have no test on magnets or on bands as narrow as its electrons' and holes', whose masses depend strongly on the functional and the U, and whose real carriers often hop as small polarons."}}, "run_times": {"this_property": ["r²SCAN+U+rVV10 single point with band energies, 6 runs (28 atoms, 64 k-points, spin-polarised): from 29 s (bands at 1 k-point) to 3.5 min (bands at 320 k-points) on 16 vCPUs (Intel Xeon), summing to 11 min.", "BoltzTraP2, band interpolation and Boltzmann transport (28 atoms, 34 bands, 114 irreducible k-points): 7 s on 4 vCPUs (AMD EPYC).", "Together these used 2.9 vCPU-hours."]}}